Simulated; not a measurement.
{"material": "amorphous SiO₂/largely crystalline HfO₂ with an oxide layer of 75% Sc and 25% Ti", "family": "dipole layers between amorphous silica and largely crystalline hafnia", "design": {"dopant": "Ti", "codopant": "Sc", "share": 75}, "added_cations_1e14_per_cm2": {"Sc": 5.44, "Ti": 1.81}, "method": "Learned potentials made this structure. NEP89 quenched the two films, and PET-MAD relaxed them, and then, with every mass set to 25 u, melted the middle of the stack at 5000 K, held it at 3200 K for 4.5 ps, cooled it to 1400 K in 9 ps and then to 100 K, and relaxed it. r²SCAN at 500 eV (PAW, Γ point, dipole correction) then relaxed it for up to 12 steps, towards 0.12 eV/Å. Atoms tagged 0 stayed where the potentials put them, and those tagged 2 moved as one body. The undoped stacks' and crystalline oxides' values were calculated beforehand in the DFT code, with the same PAW files. A threshold shift is the vacuum step of a blank, which is the same stack with a layer of HfO₂, less this stack's.", "check_against_measurements": "This method missed its check: for six elements, differences between mean shifts were 0.32 V off, where 0.25 was allowed and predicting no change gives 0.44. That supports a large change's direction, and not its size. The other quantities are unchecked. Measured with Sc alone, in other stacks: −0.05 V for a whole film of its oxide, with fixed charge taken out (Adachi et al., ECS Transactions 11(4), 157, 2007). Measured with Ti alone, in other stacks: about +0.25 V for 1 nm of its oxide (Maeng et al., Applied Physics Letters 96, 082905, 2010).", "limits": "There is no silicon channel, gate metal or fixed charge, and the layer was put at the interface by hand. The potentials have no explicit long-range electrostatics. PET-MAD's energies favour large dipoles more than r²SCAN's do, so it probably exaggerates differences between layers. The slab's free faces can set its gap. The melt's height is fixed by an assumed volume for each oxide, which the added thickness mostly repeats.", "note": "This is one small glass. Its step scatters from glass to glass by 0.6 to 1.2 V, depending on the layer, so only the mean of many is a prediction. A state's shares are as the DFT code divides it among the atoms, and another division would give other shares.", "zero_of_the_shifts": "The blank only adds HfO₂ to HfO₂, which should shift nothing, yet its vacuum step lies 0.26 ± 0.05 V from that of the stack with no layer, for an unknown cause. So the zero of these shifts is unsure by about that much, and those from the blank were mostly more negative than the measured ones. This layer's mean shift is negative from the blank and positive from the stack with no layer, so the calculation doesn't show which way it moves a threshold.", "threshold_shift_of_all_cells_V": {"mean": -0.134, "standard_error": 0.06, "cells": 128, "mean_from_the_stack_with_no_layer": 0.131}, "r2SCAN": {"vacuum_step_hafnia_less_silica_eV": -1.103, "slab_gap_eV": 3.54, "highest_filled_state_shares": {"O": 0.95, "Si": 0.0, "Hf": 0.05, "Ti": 0.0, "Sc": 0.0}, "lowest_empty_state_shares": {"O": 0.2, "Si": 0.01, "Hf": 0.01, "Ti": 0.77, "Sc": 0.03}, "threshold_shift_V": 0.134, "largest_force_left_eV_per_angstrom": 0.056, "dopants": {"Sc": {"effective_coordination_number": 4.62, "oxygen_bond_angstrom": 2.045, "share_of_its_oxygens_on_Si": 0.3, "share_of_its_oxygens_on_Hf": 0.7}, "Ti": {"effective_coordination_number": 4.03, "oxygen_bond_angstrom": 1.868, "share_of_its_oxygens_on_Si": 0.5, "share_of_its_oxygens_on_Hf": 0.3}}, "Si_O_Si_bridges": 43, "oxygens_on_one_Si": 10, "O_O_bonds": 0}, "structure_from_the_learned_potentials": {"cell_angstrom": [10.5, 10.5, 29.0], "elements": "O O O Si O O Si O O Si Si Si O O Si Si O Si O Si O Si Si Si O O Si O Si O O O Si Si O O Si O O Si O O Si O O O O O O O O O O Si O Si Si O O Si O O O O O O O O Si O O O O Hf Hf O O O O O O O O Hf Hf O O Hf O O O Hf O O O O Hf Hf O O O O Hf O Hf O O O Hf O Hf Hf O O O O O Hf Hf Hf O O O Hf Hf O O Hf O Hf O O O Hf O Hf O O O O Hf O Hf O O Ti O O O O Sc Sc O O Sc O O O Ti Sc Sc Sc O O O", "tags": "011011110011110001000010000011011101011110111101000011001110011110001010212112212221211212111111112222111222212212111221122122111222221121122211111111111111111111111", "positions_angstrom": [[9.99, 1.163, 5.436], [9.402, 1.581, 12.61], [5.304, 6.251, 11.376], [6.334, 0.602, 7.226], [10.25, 8.381, 9.386], [7.18, 3.099, 13.181], [6.971, 2.987, 11.547], [1.524, 9.666, 10.822], [8.33, 4.993, 7.929], [7.31, 4.896, 9.193], [0.4, 2.152, 9.408], [5.554, 9.536, 9.397], [9.187, 9.82, 11.333], [0.281, 3.362, 10.537], [10.016, 8.405, 7.817], [2.273, 7.023, 7.047], [2.165, 5.665, 6.148], [9.184, 7.01, 12.583], [5.89, 4.426, 8.513], [10.462, 2.546, 6.226], [2.137, 4.033, 8.218], [7.879, 7.685, 6.003], [4.538, 4.83, 11.547], [8.198, 4.75, 6.312], [9.816, 9.944, 7.316], [5.176, 10.099, 6.674], [4.969, 8.501, 6.896], [7.59, 0.715, 6.208], [8.29, 9.03, 14.816], [7.172, 6.441, 9.627], [8.616, 7.689, 7.441], [5.413, 3.453, 11.415], [0.399, 4.71, 11.503], [0.016, 8.99, 10.841], [2.608, 6.528, 8.572], [7.73, 3.964, 10.458], [9.007, 10.452, 5.991], [1.41, 4.521, 12.762], [3.398, 4.723, 10.431], [8.895, 0.912, 11.251], [3.156, 0.899, 11.931], [3.49, 7.952, 6.452], [6.556, 7.177, 10.915], [10.414, 7.779, 11.883], [9.686, 1.221, 9.889], [4.167, 9.792, 13.988], [8.546, 9.016, 5.24], [9.596, 5.432, 12.256], [6.987, 0.029, 8.591], [0.841, 7.789, 7.096], [8.214, 6.169, 5.469], [1.482, 3.083, 5.865], [6.183, 8.749, 10.659], [3.292, 0.618, 13.512], [6.249, 7.796, 6.158], [5.566, 3.624, 7.114], [2.264, 5.204, 9.394], [7.678, 7.18, 12.043], [1.877, 1.423, 9.605], [2.477, 4.132, 6.633], [10.492, 2.224, 7.808], [9.428, 10.202, 14.89], [7.689, 8.628, 16.22], [4.137, 10.34, 9.788], [4.074, 4.777, 13.11], [5.664, 2.043, 7.426], [4.088, 3.887, 6.486], [4.992, 8.235, 8.485], [2.678, 0.303, 10.489], [6.736, 4.058, 6.065], [1.006, 5.662, 10.314], [9.41, 3.754, 5.882], [3.658, 0.329, 21.747], [9.04, 0.298, 19.558], [2.245, 5.585, 22.232], [5.464, 3.916, 18.12], [0.128, 7.26, 18.139], [8.866, 2.087, 23.711], [8.868, 9.083, 23.712], [2.672, 7.217, 18.066], [1.13, 0.336, 21.946], [6.381, 3.837, 21.947], [0.808, 9.086, 23.758], [4.024, 5.76, 16.647], [10.162, 0.335, 23.338], [8.005, 3.828, 18.032], [6.496, 1.868, 15.707], [2.246, 9.085, 22.232], [1.423, 9.148, 16.252], [8.867, 5.587, 23.714], [10.487, 0.275, 17.816], [9.223, 3.793, 19.652], [7.845, 5.484, 20.173], [3.678, 6.971, 15.158], [10.321, 5.533, 19.976], [1.979, 5.055, 15.546], [4.007, 7.323, 19.618], [6.71, 2.259, 18.085], [8.909, 7.33, 21.754], [3.616, 9.083, 23.705], [8.91, 0.331, 21.755], [0.808, 2.086, 23.759], [1.28, 9.009, 18.335], [5.073, 5.606, 19.973], [1.286, 5.649, 18.597], [6.382, 0.338, 21.946], [3.657, 3.833, 21.748], [1.129, 3.835, 21.944], [4.91, 7.335, 23.333], [0.299, 3.911, 17.996], [7.498, 9.086, 22.239], [2.244, 2.086, 22.231], [7.768, 9.082, 20.011], [6.056, 2.086, 23.76], [2.536, 5.608, 20.164], [7.571, 0.328, 18.088], [10.24, 2.004, 19.784], [4.909, 0.334, 23.332], [10.162, 3.835, 23.338], [0.562, 0.477, 15.78], [5.062, 9.117, 19.341], [1.131, 7.335, 21.945], [6.383, 7.337, 21.948], [4.034, 3.851, 19.592], [4.91, 3.835, 23.332], [6.056, 5.585, 23.76], [7.716, 2.133, 19.999], [6.703, 8.889, 17.959], [2.537, 0.222, 18.274], [7.496, 2.087, 22.238], [3.615, 2.084, 23.702], [3.616, 5.587, 23.703], [0.809, 5.584, 23.758], [10.162, 7.335, 23.337], [2.549, 8.943, 20.092], [9.186, 7.332, 19.673], [3.659, 7.331, 21.747], [7.106, 10.082, 14.168], [2.622, 2.203, 20.05], [8.907, 3.834, 21.755], [7.497, 5.586, 22.24], [6.056, 9.088, 23.759], [3.88, 0.252, 19.678], [10.293, 9.151, 19.769], [5.072, 1.799, 19.251], [2.459, 5.653, 13.856], [8.942, 7.72, 14.058], [7.324, 1.45, 11.118], [7.797, 7.19, 18.278], [1.856, 0.279, 14.173], [8.373, 1.563, 14.256], [0.626, 3.614, 16.012], [1.847, 7.237, 13.465], [1.659, 2.068, 16.479], [6.653, 5.515, 18.582], [4.273, 1.703, 14.25], [9.822, 2.26, 15.371], [5.337, 9.962, 16.633], [5.595, 0.241, 15.12], [5.428, 3.39, 14.286], [1.303, 1.902, 18.507], [2.613, 8.556, 14.719], [5.264, 6.953, 17.784], [5.273, 4.696, 15.625], [2.955, 4.455, 17.971]]}, "structure_after_r2SCAN": {"cell_angstrom": [10.5, 10.5, 29.0], "elements": "O O O Si O O Si O O Si Si Si O O Si Si O Si O Si O Si Si Si O O Si O Si O O O Si Si O O Si O O Si O O Si O O O O O O O O O O Si O Si Si O O Si O O O O O O O O Si O O O O Hf Hf O O O O O O O O Hf Hf O O Hf O O O Hf O O O O Hf Hf O O O O Hf O Hf O O O Hf O Hf Hf O O O O O Hf Hf Hf O O O Hf Hf O O Hf O Hf O O O Hf O Hf O O O O Hf O Hf O O Ti O O O O Sc Sc O O Sc O O O Ti Sc Sc Sc O O O", "tags": "011011110011110001000010000011011101011110111101000011001110011110001010212112212221211212111111112222111222212212111221122122111222221121122211111111111111111111111", "positions_angstrom": [[9.99, 1.163, 5.436], [9.613, 1.518, 12.534], [5.458, 6.151, 11.505], [6.334, 0.602, 7.226], [10.278, 8.364, 9.371], [7.394, 2.955, 13.098], [7.15, 2.901, 11.478], [1.641, 9.621, 10.768], [8.33, 4.993, 7.929], [7.31, 4.896, 9.193], [0.486, 2.061, 9.366], [5.618, 9.509, 9.387], [9.329, 9.718, 11.406], [0.309, 3.238, 10.499], [10.016, 8.405, 7.817], [2.273, 7.023, 7.047], [2.165, 5.665, 6.148], [9.363, 6.859, 12.444], [5.89, 4.426, 8.513], [10.462, 2.546, 6.226], [2.137, 4.033, 8.218], [7.879, 7.685, 6.003], [4.688, 4.713, 11.523], [8.198, 4.75, 6.312], [9.816, 9.944, 7.316], [5.176, 10.099, 6.674], [4.969, 8.501, 6.896], [7.59, 0.715, 6.208], [8.544, 8.777, 14.643], [7.13, 6.438, 9.59], [8.616, 7.689, 7.441], [5.575, 3.339, 11.377], [0.517, 4.514, 11.519], [0.142, 8.924, 10.822], [2.608, 6.528, 8.572], [7.823, 3.95, 10.408], [9.007, 10.452, 5.991], [1.447, 4.231, 12.83], [3.608, 4.694, 10.342], [9.07, 0.807, 11.216], [3.328, 0.848, 11.857], [3.49, 7.952, 6.452], [6.624, 7.144, 10.935], [10.6, 7.639, 11.772], [9.878, 1.004, 9.843], [4.475, 9.575, 13.754], [8.546, 9.016, 5.24], [9.706, 5.28, 12.165], [6.987, 0.029, 8.591], [0.841, 7.789, 7.096], [8.214, 6.169, 5.469], [1.482, 3.083, 5.865], [6.2, 8.702, 10.669], [3.56, 0.408, 13.39], [6.249, 7.796, 6.158], [5.566, 3.624, 7.114], [2.388, 5.172, 9.396], [7.864, 7.147, 11.926], [1.992, 1.394, 9.542], [2.477, 4.132, 6.633], [10.492, 2.224, 7.808], [9.682, 9.941, 14.724], [7.967, 8.29, 16.019], [4.223, 10.337, 9.723], [4.164, 4.514, 13.052], [5.664, 2.043, 7.426], [4.088, 3.887, 6.486], [4.992, 8.235, 8.485], [2.781, 0.272, 10.43], [6.736, 4.058, 6.065], [1.198, 5.511, 10.423], [9.41, 3.754, 5.882], [4.232, -0.097, 21.492], [9.577, -0.099, 19.326], [2.82, 5.16, 21.977], [6.03, 3.469, 17.937], [0.643, 6.85, 17.887], [9.441, 1.662, 23.457], [9.442, 8.657, 23.458], [3.18, 6.848, 17.812], [1.705, -0.089, 21.692], [6.956, 3.412, 21.692], [1.383, 8.661, 23.504], [4.426, 5.563, 16.423], [10.736, -0.09, 23.084], [8.553, 3.405, 17.77], [6.848, 1.559, 15.557], [2.821, 8.66, 21.978], [1.796, 8.796, 16.024], [9.442, 5.162, 23.46], [10.96, -0.108, 17.626], [9.762, 3.377, 19.399], [8.392, 5.064, 19.898], [3.972, 6.674, 14.876], [10.872, 5.119, 19.714], [2.212, 4.882, 15.561], [4.526, 6.914, 19.393], [7.239, 1.84, 17.842], [9.484, 6.905, 21.5], [4.191, 8.658, 23.45], [9.484, -0.094, 21.501], [1.382, 1.661, 23.505], [1.782, 8.606, 18.107], [5.62, 5.211, 19.716], [1.808, 5.235, 18.312], [6.957, -0.087, 21.692], [4.231, 3.407, 21.494], [1.703, 3.41, 21.689], [5.484, 6.91, 23.079], [0.829, 3.475, 17.792], [8.072, 8.661, 21.985], [2.819, 1.661, 21.977], [8.304, 8.671, 19.775], [6.63, 1.66, 23.506], [3.073, 5.201, 19.891], [8.102, -0.087, 17.856], [10.8, 1.592, 19.575], [5.484, -0.091, 23.078], [10.736, 3.41, 23.083], [0.867, 0.11, 15.606], [5.577, 8.708, 19.174], [1.706, 6.91, 21.691], [6.957, 6.912, 21.694], [4.579, 3.456, 19.333], [5.484, 3.41, 23.078], [6.631, 5.16, 23.506], [8.275, 1.719, 19.752], [7.189, 8.506, 17.822], [3.026, -0.18, 18.013], [8.071, 1.661, 21.984], [4.189, 1.658, 23.448], [4.191, 5.162, 23.449], [1.384, 5.159, 23.504], [10.736, 6.909, 23.083], [3.074, 8.529, 19.84], [9.72, 6.903, 19.416], [4.233, 6.906, 21.493], [7.356, 9.808, 14.009], [3.18, 1.795, 19.782], [9.481, 3.409, 21.501], [8.071, 5.161, 21.986], [6.631, 8.662, 23.505], [4.387, -0.146, 19.417], [10.82, 8.731, 19.536], [5.628, 1.334, 19.009], [2.6, 5.411, 13.82], [9.198, 7.456, 13.946], [7.523, 1.381, 11.023], [8.308, 6.807, 18.038], [2.129, -0.058, 13.984], [8.628, 1.332, 14.206], [0.988, 3.24, 15.796], [2.01, 6.971, 13.334], [2.042, 1.687, 16.194], [7.177, 5.106, 18.303], [4.505, 1.466, 14.201], [10.108, 1.918, 15.318], [5.696, 9.664, 16.498], [5.872, -0.042, 14.993], [5.661, 3.157, 14.157], [1.821, 1.509, 18.262], [2.933, 8.298, 14.46], [5.757, 6.611, 17.56], [5.708, 4.47, 15.477], [3.534, 4.096, 17.704]]}, "run_times": ["melt and quench of 2 cells with the learned potential PET-MAD, 64 runs (165 atoms): 2,443 to 5,454 s each on 4 vCPUs (AMD EPYC, Intel Xeon).", "r²SCAN relaxation, 128 runs (165 atoms): 82 to 1,142 s each on 16 vCPUs (AMD EPYC, Intel Xeon).", "HSE06 single point, 4 runs (165 atoms): 401 to 666 s each on 16 vCPUs (AMD EPYC)."]}